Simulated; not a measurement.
{"series": "A molecule breaks one of a surface atom's bonds (the etchant: HF; the proton's relay: H₂O; the surface: β-Si₃N₄(0001) with 6.0 NH₂ and 6.0 NH per nm²; the site: 1; the atom's end groups: (NH₂); the atom's bonds to the solid: 3; the kind of bond: one to the solid)", "what_changes": "the bond", "about": "These values are gathered from the members' own records, and the series may have further members that aren't given here. A pair of members is compared in the methods that have both. The methods disagree on it if two put it in opposite orders, each by more than any stated margin, and it's otherwise too close to tell if one is within that margin. Signs are counted likewise. A percentage is null where the mean size is within the margin. Agreement between methods doesn't show that they're right.", "quantities": [{"quantity": "the barrier from the lowest earlier minimum on the surface to the saddle, in eV", "methods_and_checks": ["Plane-wave PAW DFT on slabs in the DFT code, with no zero-point terms. A learned potential proposed the structures, r²SCAN+rVV10 converged them, and any other method is a single point on those. Where 17 saddles from the same search were set against experiments, mostly for small molecules on silicon and metals, r²SCAN+rVV10's energy from the gas was off by 0.38 eV on average (70% of their mean size), and too low in 16. Against seven measured activation energies of eliminations from silanes, halodisilanes and germanes in the gas, r²SCAN+rVV10 with zero-point terms was off by 0.18 eV on average (8%), and missed our mark on the changes between like reactions (0.28 eV off, or about 100% of their mean size). On those molecules ωB97M-V (7%) and CCSD(T) (5%) met our marks. The highest step of one atom's removal didn't predict the measured activation energies of eight whole etches of Si and SiO₂, and missed our mark. Three of those, all by halogens or their atoms, had a stage for which no path to a stable product was found, and the other five were off by 0.8 eV on average (about 80%). RPBE has no dispersion term, so can put a state that dispersion binds, as it does a large adsorbed molecule, far too high. The methods' agreement is therefore also counted without it. A value “on a cluster” is a hybrid's on the slab, corrected to the named method on a cluster that is cut from it, and so isn't independent of that hybrid's."], "members": [{"member": "to *N (a back bond)", "note": "Its own record lists a doubt.", "r²SCAN+rVV10": 1.8, "CCSD(T) on a cluster": 1.91, "HSE06-D3(BJ)": 1.93, "rev-vdW-DF2": 1.75, "RPBE": 1.93, "ωB97M-V": 1.78}, {"member": "to *NH (a back bond)", "note": "Its own record lists a doubt. The bond may stay as a dative one, so this is an addition across it.", "r²SCAN+rVV10": 1.31, "CCSD(T) on a cluster": 1.5, "HSE06-D3(BJ)": 1.36, "rev-vdW-DF2": 1.27, "RPBE": 1.51, "ωB97M-V": 1.42}], "agreement": {"margin": 0.03, "all methods but CCSD(T) on a cluster and RPBE": {"on_each_member's_sign": {"agree": 2, "disagree": 0}, "on_each_pair's_order": {"agree": 1, "disagree": 0}}, "all methods": {"on_each_member's_sign": {"agree": 2, "disagree": 0}, "on_each_pair's_order": {"agree": 1, "disagree": 0}}, "HSE06-D3(BJ) against r²SCAN+rVV10": {"on_each_member's_sign": {"agree": 2, "disagree": 0}, "on_each_pair's_order": {"agree": 1, "disagree": 0}, "mean_difference": 0.09, "mean_absolute_difference_as_percent_of_the_mean_size": 5.8, "mean_absolute_difference_in_changes_between_members_as_percent_of_their_mean_size": 16.3}, "rev-vdW-DF2 against r²SCAN+rVV10": {"on_each_member's_sign": {"agree": 2, "disagree": 0}, "on_each_pair's_order": {"agree": 1, "disagree": 0}, "mean_difference": -0.045, "mean_absolute_difference_as_percent_of_the_mean_size": 2.9, "mean_absolute_difference_in_changes_between_members_as_percent_of_their_mean_size": 2.0}, "ωB97M-V against r²SCAN+rVV10": {"on_each_member's_sign": {"agree": 2, "disagree": 0}, "on_each_pair's_order": {"agree": 1, "disagree": 0}, "mean_difference": 0.045, "mean_absolute_difference_as_percent_of_the_mean_size": 4.2, "mean_absolute_difference_in_changes_between_members_as_percent_of_their_mean_size": 26.5}, "CCSD(T) on a cluster against r²SCAN+rVV10": {"on_each_member's_sign": {"agree": 2, "disagree": 0}, "on_each_pair's_order": {"agree": 1, "disagree": 0}, "mean_difference": 0.15, "mean_absolute_difference_as_percent_of_the_mean_size": 9.6, "mean_absolute_difference_in_changes_between_members_as_percent_of_their_mean_size": 16.3}, "RPBE against r²SCAN+rVV10": {"on_each_member's_sign": {"agree": 2, "disagree": 0}, "on_each_pair's_order": {"agree": 1, "disagree": 0}, "mean_difference": 0.165, "mean_absolute_difference_as_percent_of_the_mean_size": 10.6, "mean_absolute_difference_in_changes_between_members_as_percent_of_their_mean_size": 14.3}}}, {"quantity": "the largest rise on the whole way from the reactants to the products, any desorption included, in eV", "methods_and_checks": ["Plane-wave PAW DFT on slabs in the DFT code, with no zero-point terms. A learned potential proposed the structures, r²SCAN+rVV10 converged them, and any other method is a single point on those. Where 17 saddles from the same search were set against experiments, mostly for small molecules on silicon and metals, r²SCAN+rVV10's energy from the gas was off by 0.38 eV on average (70% of their mean size), and too low in 16. Against seven measured activation energies of eliminations from silanes, halodisilanes and germanes in the gas, r²SCAN+rVV10 with zero-point terms was off by 0.18 eV on average (8%), and missed our mark on the changes between like reactions (0.28 eV off, or about 100% of their mean size). On those molecules ωB97M-V (7%) and CCSD(T) (5%) met our marks. The highest step of one atom's removal didn't predict the measured activation energies of eight whole etches of Si and SiO₂, and missed our mark. Three of those, all by halogens or their atoms, had a stage for which no path to a stable product was found, and the other five were off by 0.8 eV on average (about 80%). RPBE has no dispersion term, so can put a state that dispersion binds, as it does a large adsorbed molecule, far too high. The methods' agreement is therefore also counted without it. A value “on a cluster” is a hybrid's on the slab, corrected to the named method on a cluster that is cut from it, and so isn't independent of that hybrid's."], "members": [{"member": "to *N (a back bond)", "note": "Its own record lists a doubt. It includes the relay's own desorption. In r²SCAN+rVV10 its surface after the step lies 0.96 eV above the lowest product found, so a better way to the gas may need up to that much less.", "r²SCAN+rVV10": 2.05, "CCSD(T) on a cluster": 1.97, "HSE06-D3(BJ)": 2.09, "rev-vdW-DF2": 2.12, "RPBE": 2.07, "ωB97M-V": 1.94}, {"member": "to *NH (a back bond)", "note": "Its own record lists a doubt. The bond may stay as a dative one, so this is an addition across it. It includes the relay's own desorption. In r²SCAN+rVV10 its surface after the step lies 0.30 eV above the lowest product found, so a better way to the gas may need up to that much less.", "r²SCAN+rVV10": 2.0, "CCSD(T) on a cluster": 2.04, "HSE06-D3(BJ)": 1.99, "rev-vdW-DF2": 1.91, "RPBE": 1.72, "ωB97M-V": 2.0}], "agreement": {"margin": 0.03, "all methods but CCSD(T) on a cluster and RPBE": {"on_each_member's_sign": {"agree": 2, "disagree": 0}, "on_each_pair's_order": {"agree": 0, "disagree": 1}}, "all methods": {"on_each_member's_sign": {"agree": 2, "disagree": 0}, "on_each_pair's_order": {"agree": 0, "disagree": 1}}, "HSE06-D3(BJ) against r²SCAN+rVV10": {"on_each_member's_sign": {"agree": 2, "disagree": 0}, "on_each_pair's_order": {"agree": 1, "disagree": 0}, "mean_difference": 0.015, "mean_absolute_difference_as_percent_of_the_mean_size": 1.2, "mean_absolute_difference_in_changes_between_members_as_percent_of_their_mean_size": 100.0}, "rev-vdW-DF2 against r²SCAN+rVV10": {"on_each_member's_sign": {"agree": 2, "disagree": 0}, "on_each_pair's_order": {"agree": 1, "disagree": 0}, "mean_difference": -0.01, "mean_absolute_difference_as_percent_of_the_mean_size": 4.0, "mean_absolute_difference_in_changes_between_members_as_percent_of_their_mean_size": 320.0}, "ωB97M-V against r²SCAN+rVV10": {"on_each_member's_sign": {"agree": 2, "disagree": 0}, "on_each_pair's_order": {"agree": 0, "disagree": 1}, "mean_difference": -0.055, "mean_absolute_difference_as_percent_of_the_mean_size": 2.7, "mean_absolute_difference_in_changes_between_members_as_percent_of_their_mean_size": 220.0}, "CCSD(T) on a cluster against r²SCAN+rVV10": {"on_each_member's_sign": {"agree": 2, "disagree": 0}, "on_each_pair's_order": {"agree": 0, "disagree": 1}, "mean_difference": -0.02, "mean_absolute_difference_as_percent_of_the_mean_size": 3.0, "mean_absolute_difference_in_changes_between_members_as_percent_of_their_mean_size": 240.0}, "RPBE against r²SCAN+rVV10": {"on_each_member's_sign": {"agree": 2, "disagree": 0}, "on_each_pair's_order": {"agree": 1, "disagree": 0}, "mean_difference": -0.13, "mean_absolute_difference_as_percent_of_the_mean_size": 7.4, "mean_absolute_difference_in_changes_between_members_as_percent_of_their_mean_size": 600.0}}}, {"quantity": "the saddle's energy from the gas, in eV", "methods_and_checks": ["Plane-wave PAW DFT on slabs in the DFT code, with no zero-point terms. A learned potential proposed the structures, r²SCAN+rVV10 converged them, and any other method is a single point on those. Where 17 saddles from the same search were set against experiments, mostly for small molecules on silicon and metals, r²SCAN+rVV10's energy from the gas was off by 0.38 eV on average (70% of their mean size), and too low in 16. Against seven measured activation energies of eliminations from silanes, halodisilanes and germanes in the gas, r²SCAN+rVV10 with zero-point terms was off by 0.18 eV on average (8%), and missed our mark on the changes between like reactions (0.28 eV off, or about 100% of their mean size). On those molecules ωB97M-V (7%) and CCSD(T) (5%) met our marks. The highest step of one atom's removal didn't predict the measured activation energies of eight whole etches of Si and SiO₂, and missed our mark. Three of those, all by halogens or their atoms, had a stage for which no path to a stable product was found, and the other five were off by 0.8 eV on average (about 80%). RPBE has no dispersion term, so can put a state that dispersion binds, as it does a large adsorbed molecule, far too high. The methods' agreement is therefore also counted without it. A value “on a cluster” is a hybrid's on the slab, corrected to the named method on a cluster that is cut from it, and so isn't independent of that hybrid's."], "members": [{"member": "to *N (a back bond)", "note": "Its own record lists a doubt.", "r²SCAN+rVV10": 0.29, "CCSD(T) on a cluster": 0.63, "HSE06-D3(BJ)": 0.55, "rev-vdW-DF2": 0.39, "RPBE": 1.26, "ωB97M-V": 0.47}, {"member": "to *NH (a back bond)", "note": "Its own record lists a doubt. The bond may stay as a dative one, so this is an addition across it.", "r²SCAN+rVV10": -0.19, "CCSD(T) on a cluster": 0.22, "HSE06-D3(BJ)": -0.01, "rev-vdW-DF2": -0.09, "RPBE": 0.83, "ωB97M-V": 0.12}], "agreement": {"margin": 0.03, "all methods but CCSD(T) on a cluster and RPBE": {"on_each_member's_sign": {"agree": 1, "disagree": 1}, "on_each_pair's_order": {"agree": 1, "disagree": 0}}, "all methods": {"on_each_member's_sign": {"agree": 1, "disagree": 1}, "on_each_pair's_order": {"agree": 1, "disagree": 0}}, "HSE06-D3(BJ) against r²SCAN+rVV10": {"on_each_member's_sign": {"agree": 1, "disagree": 0, "too_close_to_tell": 1}, "on_each_pair's_order": {"agree": 1, "disagree": 0}, "mean_difference": 0.22, "mean_absolute_difference_as_percent_of_the_mean_size": 91.7, "mean_absolute_difference_in_changes_between_members_as_percent_of_their_mean_size": 16.7}, "rev-vdW-DF2 against r²SCAN+rVV10": {"on_each_member's_sign": {"agree": 2, "disagree": 0}, "on_each_pair's_order": {"agree": 1, "disagree": 0}, "mean_difference": 0.1, "mean_absolute_difference_as_percent_of_the_mean_size": 41.7, "mean_absolute_difference_in_changes_between_members_as_percent_of_their_mean_size": 0.0}, "ωB97M-V against r²SCAN+rVV10": {"on_each_member's_sign": {"agree": 1, "disagree": 1}, "on_each_pair's_order": {"agree": 1, "disagree": 0}, "mean_difference": 0.245, "mean_absolute_difference_as_percent_of_the_mean_size": 102.1, "mean_absolute_difference_in_changes_between_members_as_percent_of_their_mean_size": 27.1}, "CCSD(T) on a cluster against r²SCAN+rVV10": {"on_each_member's_sign": {"agree": 1, "disagree": 1}, "on_each_pair's_order": {"agree": 1, "disagree": 0}, "mean_difference": 0.375, "mean_absolute_difference_as_percent_of_the_mean_size": 156.2, "mean_absolute_difference_in_changes_between_members_as_percent_of_their_mean_size": 14.6}, "RPBE against r²SCAN+rVV10": {"on_each_member's_sign": {"agree": 1, "disagree": 1}, "on_each_pair's_order": {"agree": 1, "disagree": 0}, "mean_difference": 0.995, "mean_absolute_difference_as_percent_of_the_mean_size": 414.6, "mean_absolute_difference_in_changes_between_members_as_percent_of_their_mean_size": 10.4}}}, {"quantity": "the adsorption energy, in eV", "methods_and_checks": ["Plane-wave PAW DFT on slabs in the DFT code, with no zero-point terms. A learned potential proposed the structures, r²SCAN+rVV10 converged them, and any other method is a single point on those. Where 17 saddles from the same search were set against experiments, mostly for small molecules on silicon and metals, r²SCAN+rVV10's energy from the gas was off by 0.38 eV on average (70% of their mean size), and too low in 16. Against seven measured activation energies of eliminations from silanes, halodisilanes and germanes in the gas, r²SCAN+rVV10 with zero-point terms was off by 0.18 eV on average (8%), and missed our mark on the changes between like reactions (0.28 eV off, or about 100% of their mean size). On those molecules ωB97M-V (7%) and CCSD(T) (5%) met our marks. The highest step of one atom's removal didn't predict the measured activation energies of eight whole etches of Si and SiO₂, and missed our mark. Three of those, all by halogens or their atoms, had a stage for which no path to a stable product was found, and the other five were off by 0.8 eV on average (about 80%). RPBE has no dispersion term, so can put a state that dispersion binds, as it does a large adsorbed molecule, far too high. The methods' agreement is therefore also counted without it. A value “on a cluster” is a hybrid's on the slab, corrected to the named method on a cluster that is cut from it, and so isn't independent of that hybrid's."], "members": [{"member": "to *N (a back bond)", "note": "Its own record lists a doubt.", "r²SCAN+rVV10": -1.5, "CCSD(T) on a cluster": -1.28, "HSE06-D3(BJ)": -1.37, "rev-vdW-DF2": -1.36, "RPBE": -0.67, "ωB97M-V": -1.31}, {"member": "to *NH (a back bond)", "note": "Its own record lists a doubt. The bond may stay as a dative one, so this is an addition across it.", "r²SCAN+rVV10": -1.5, "CCSD(T) on a cluster": -1.28, "HSE06-D3(BJ)": -1.37, "rev-vdW-DF2": -1.36, "RPBE": -0.67, "ωB97M-V": -1.31}], "agreement": {"margin": 0.03, "all methods but CCSD(T) on a cluster and RPBE": {"on_each_member's_sign": {"agree": 2, "disagree": 0}, "on_each_pair's_order": {"agree": 0, "disagree": 0, "too_close_to_tell": 1}}, "all methods": {"on_each_member's_sign": {"agree": 2, "disagree": 0}, "on_each_pair's_order": {"agree": 0, "disagree": 0, "too_close_to_tell": 1}}, "HSE06-D3(BJ) against r²SCAN+rVV10": {"on_each_member's_sign": {"agree": 2, "disagree": 0}, "on_each_pair's_order": {"agree": 0, "disagree": 0, "too_close_to_tell": 1}, "mean_difference": 0.13, "mean_absolute_difference_as_percent_of_the_mean_size": 8.7, "mean_absolute_difference_in_changes_between_members_as_percent_of_their_mean_size": null}, "rev-vdW-DF2 against r²SCAN+rVV10": {"on_each_member's_sign": {"agree": 2, "disagree": 0}, "on_each_pair's_order": {"agree": 0, "disagree": 0, "too_close_to_tell": 1}, "mean_difference": 0.14, "mean_absolute_difference_as_percent_of_the_mean_size": 9.3, "mean_absolute_difference_in_changes_between_members_as_percent_of_their_mean_size": null}, "ωB97M-V against r²SCAN+rVV10": {"on_each_member's_sign": {"agree": 2, "disagree": 0}, "on_each_pair's_order": {"agree": 0, "disagree": 0, "too_close_to_tell": 1}, "mean_difference": 0.19, "mean_absolute_difference_as_percent_of_the_mean_size": 12.7, "mean_absolute_difference_in_changes_between_members_as_percent_of_their_mean_size": null}, "CCSD(T) on a cluster against r²SCAN+rVV10": {"on_each_member's_sign": {"agree": 2, "disagree": 0}, "on_each_pair's_order": {"agree": 0, "disagree": 0, "too_close_to_tell": 1}, "mean_difference": 0.22, "mean_absolute_difference_as_percent_of_the_mean_size": 14.7, "mean_absolute_difference_in_changes_between_members_as_percent_of_their_mean_size": null}, "RPBE against r²SCAN+rVV10": {"on_each_member's_sign": {"agree": 2, "disagree": 0}, "on_each_pair's_order": {"agree": 0, "disagree": 0, "too_close_to_tell": 1}, "mean_difference": 0.83, "mean_absolute_difference_as_percent_of_the_mean_size": 55.3, "mean_absolute_difference_in_changes_between_members_as_percent_of_their_mean_size": null}}}, {"quantity": "the reaction energy, in eV", "methods_and_checks": ["Plane-wave PAW DFT on slabs in the DFT code, with no zero-point terms. A learned potential proposed the structures, r²SCAN+rVV10 converged them, and any other method is a single point on those. Where 17 saddles from the same search were set against experiments, mostly for small molecules on silicon and metals, r²SCAN+rVV10's energy from the gas was off by 0.38 eV on average (70% of their mean size), and too low in 16. Against seven measured activation energies of eliminations from silanes, halodisilanes and germanes in the gas, r²SCAN+rVV10 with zero-point terms was off by 0.18 eV on average (8%), and missed our mark on the changes between like reactions (0.28 eV off, or about 100% of their mean size). On those molecules ωB97M-V (7%) and CCSD(T) (5%) met our marks. The highest step of one atom's removal didn't predict the measured activation energies of eight whole etches of Si and SiO₂, and missed our mark. Three of those, all by halogens or their atoms, had a stage for which no path to a stable product was found, and the other five were off by 0.8 eV on average (about 80%). RPBE has no dispersion term, so can put a state that dispersion binds, as it does a large adsorbed molecule, far too high. The methods' agreement is therefore also counted without it. A value “on a cluster” is a hybrid's on the slab, corrected to the named method on a cluster that is cut from it, and so isn't independent of that hybrid's."], "members": [{"member": "to *N (a back bond)", "note": "Its own record lists a doubt. It's to the lowest product found, which is at another bond or site than the path. The path's own is +0.55 eV in r²SCAN+rVV10.", "r²SCAN+rVV10": -0.41, "CCSD(T) on a cluster": -0.22, "HSE06-D3(BJ)": -0.21, "rev-vdW-DF2": -0.27, "RPBE": 0.04, "ωB97M-V": -0.28}, {"member": "to *NH (a back bond)", "note": "Its own record lists a doubt. The bond may stay as a dative one, so this is an addition across it. It's to the lowest product found. The path's own is +0.50 eV in r²SCAN+rVV10.", "r²SCAN+rVV10": 0.2, "CCSD(T) on a cluster": 0.38, "HSE06-D3(BJ)": 0.38, "rev-vdW-DF2": 0.3, "RPBE": 0.87, "ωB97M-V": 0.33}], "agreement": {"margin": 0.03, "all methods but CCSD(T) on a cluster and RPBE": {"on_each_member's_sign": {"agree": 2, "disagree": 0}, "on_each_pair's_order": {"agree": 1, "disagree": 0}}, "all methods": {"on_each_member's_sign": {"agree": 1, "disagree": 1}, "on_each_pair's_order": {"agree": 1, "disagree": 0}}, "HSE06-D3(BJ) against r²SCAN+rVV10": {"on_each_member's_sign": {"agree": 2, "disagree": 0}, "on_each_pair's_order": {"agree": 1, "disagree": 0}, "mean_difference": 0.19, "mean_absolute_difference_as_percent_of_the_mean_size": 62.3, "mean_absolute_difference_in_changes_between_members_as_percent_of_their_mean_size": 3.3}, "rev-vdW-DF2 against r²SCAN+rVV10": {"on_each_member's_sign": {"agree": 2, "disagree": 0}, "on_each_pair's_order": {"agree": 1, "disagree": 0}, "mean_difference": 0.12, "mean_absolute_difference_as_percent_of_the_mean_size": 39.3, "mean_absolute_difference_in_changes_between_members_as_percent_of_their_mean_size": 6.6}, "ωB97M-V against r²SCAN+rVV10": {"on_each_member's_sign": {"agree": 2, "disagree": 0}, "on_each_pair's_order": {"agree": 1, "disagree": 0}, "mean_difference": 0.13, "mean_absolute_difference_as_percent_of_the_mean_size": 42.6, "mean_absolute_difference_in_changes_between_members_as_percent_of_their_mean_size": 0.0}, "CCSD(T) on a cluster against r²SCAN+rVV10": {"on_each_member's_sign": {"agree": 2, "disagree": 0}, "on_each_pair's_order": {"agree": 1, "disagree": 0}, "mean_difference": 0.185, "mean_absolute_difference_as_percent_of_the_mean_size": 60.7, "mean_absolute_difference_in_changes_between_members_as_percent_of_their_mean_size": 1.6}, "RPBE against r²SCAN+rVV10": {"on_each_member's_sign": {"agree": 1, "disagree": 1}, "on_each_pair's_order": {"agree": 1, "disagree": 0}, "mean_difference": 0.56, "mean_absolute_difference_as_percent_of_the_mean_size": 183.6, "mean_absolute_difference_in_changes_between_members_as_percent_of_their_mean_size": 36.1}}}]}